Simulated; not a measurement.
{"formula": "Ba4FeNbO8", "space_group": "P2_1/c", "property": "relaxed structure and formation energy", "method": {"name": "r²SCAN+U (U = 2.5 eV on Fe)", "program": "dft", "known_error": "On oxides and halides with a U in our tests, it missed measured formation enthalpies by 0.03 eV per atom and volumes by 1% on average. Its competing phases and elements may have used any of our builds. Put on one zero, their energies agreed within 0.13 meV per atom in nine of ten, but about one magnetic run in fifty ended in another state."}, "notes": ["A learned potential took the relaxation's first steps, and DFT finished it. No distortion of lower symmetry was looked for, except any that an order of spins or orbitals brings, so the crystal may be unstable against one.", "The hull is built from a list of measured and predicted phases of these elements, in the same method. Most of those were relaxed by a learned potential and then loosely by DFT, which in a few left the potential's cell as it was.", "The energies of the metals with a U, and of O₂, F₂ and Cl₂, each have a shift that is fitted to measured formation enthalpies.", "A label such as Ba1 counts that element's sites, in the structure's order.", "The formation energy is relative to bcc Ba, Fe's fitted energy, bcc Nb and O₂'s fitted energy.", "Our list of phases has no other structure of this formula, so none was compared.", "The relaxed crystal is itself among the listed phases, one from the Materials Project.", "In our tests on oxides, the gap in r²SCAN with a U missed measured ones by 0.5 eV on average, and was about as often too wide as too narrow.", "r²SCAN+U can choose the wrong magnetic order, or give one to a crystal that really has none."], "caution": "Some of these results are doubtful; see the notes after them.", "structure": {"cell": {"a": 7.55, "b": 6.005, "c": 21.041, "beta": 98.07}, "sites": [["Ba", "4e", 0.0135, 0.2446, 0.3618], ["Ba", "4e", 0.2016, 0.2282, 0.0478], ["Ba", "4e", 0.3511, 0.7266, 0.2879], ["Ba", "4e", 0.4663, 0.7393, 0.0982], ["Fe", "4e", 0.2359, 0.7197, 0.9404], ["Nb", "4e", 0.1564, 0.2387, 0.2122], ["O", "4e", -0.0005, 0.4973, 0.7513], ["O", "4e", 0.0493, 0.7332, 0.3678], ["O", "4e", 0.1563, 0.6987, 0.5185], ["O", "4e", 0.2626, 0.0895, 0.4452], ["O", "4e", 0.2768, 0.0291, 0.6707], ["O", "4e", 0.2838, 0.007, 0.1773], ["O", "4e", 0.3111, 0.2421, 0.7922], ["O", "4e", 0.4436, 0.6591, 0.4169]], "relaxed_in": "r²SCAN+U (U = 2.5 eV on Fe)", "before_relaxation": {"source": "a calculated one from the Materials Project", "space_group": "P2_1/c", "cell": {"a": 7.59, "b": 6.056, "c": 21.065, "beta": 97.96}, "sites": [["Ba", "4e", 0.0126, 0.2433, 0.3623], ["Ba", "4e", 0.2014, 0.2272, 0.0477], ["Ba", "4e", 0.3509, 0.7244, 0.2885], ["Ba", "4e", 0.4663, 0.7378, 0.0967], ["Fe", "4e", 0.234, 0.7233, 0.9407], ["Nb", "4e", 0.1567, 0.2366, 0.2121], ["O", "4e", 0.0008, 0.5011, 0.7518], ["O", "4e", 0.0504, 0.7269, 0.3681], ["O", "4e", 0.1536, 0.6985, 0.5187], ["O", "4e", 0.2613, 0.0817, 0.4453], ["O", "4e", 0.2772, 0.0311, 0.6694], ["O", "4e", 0.287, 0.0046, 0.1772], ["O", "4e", 0.3118, 0.2413, 0.7929], ["O", "4e", 0.4419, 0.6557, 0.4191]]}}, "values": {"formation_energy_eV_per_atom": -2.929, "energy_above_hull_meV_per_atom": 0, "band_gap_eV": 2.96, "gap_is_direct": false, "least_direct_gap_eV": 3.11, "density_g_per_cm3": 5.81, "volume_Å3_per_atom": 16.87, "magnetic_order": "ferrimagnetic", "kind_of_order_is_decided_in_this_method": false, "net_moment_μB_per_formula_unit": 2.5, "dimensions_of_bonding": 3, "is_polar": false, "nearest_neighbours_Å": {"Fe–O": 1.86, "Nb–O": 1.9, "Ba–O": 2.52}, "neighbours": {"Ba1": "9 O at 2.56 to 3.08 Å", "Ba2": "8 O (7 at 2.52 to 3.02 and 1 at 3.50 Å) and 1 Fe at 3.36 Å [2 more O at 4.14 to 4.21 Å]", "Ba3": "11 O at 2.74 to 3.25 Å", "Ba4": "6 O at 2.52 to 2.81 Å [1 more O at 3.57 Å]", "Fe": "4 O at 1.86 to 1.95 Å [FeO₄ tetrahedron, angles 104 to 121°]", "Nb": "6 O at 1.90 to 2.18 Å [NbO₆ octahedron, uneven bonds, angles 85 to 96°]", "O1": "2 Nb at 2.09 and 2.18 Å (176° apart) and 4 Ba at 2.73 to 3.13 Å", "O2": "1 Fe at 1.95 Å, 1 Nb at 2.12 Å (Fe–O–Nb 171°) and 4 Ba at 2.77 to 3.08 Å", "O3": "1 Fe at 1.89 Å and 5 Ba (4 at 2.65 to 3.00 and 1 at 3.50 Å)", "O4 and O8": "1 Fe at 1.86 to 1.87 Å and 3 Ba at 2.52 to 2.74 Å", "O5 and O6": "1 Nb at 1.90 to 1.94 Å and 5 Ba at 2.75 to 3.18 Å", "O7": "1 Nb at 1.91 Å and 5 Ba (3 at 2.66 to 2.85 and 2 at 3.21 to 3.25 Å)"}, "shortest_distances_of_other_pairs_Å": {"Ba–Nb": 3.47, "Ba–Ba": 3.63}, "lowest_mixture_of_other_formulas": [{"formula": "Ba6Nb2O11", "space_group": "P1", "share_of_atoms": 0.543, "formation_energy_eV_per_atom": -3.167, "structure_is_by_analogy": true}, {"formula": "Ba3Fe2O6", "space_group": "I4/mmm", "share_of_atoms": 0.314, "formation_energy_eV_per_atom": -2.464, "structure_is_by_analogy": true}, {"formula": "Ba2FeNbO6", "space_group": "Fm-3m", "share_of_atoms": 0.143, "formation_energy_eV_per_atom": -2.931, "structure_is_from": "the Materials Project"}], "energy_above_that_mixture_meV_per_atom": -17}, "notes_on_the_results": {"notes": ["The lowest orders that were compared lie within 1 meV per magnetic atom of each other, so in this method the crystal would order only below about 10 K, if at all, unless other pairs of spins couple more strongly.", "Through its 6 to 11 O, each Ba shares faces with 4 to 8 Ba and 0 to 4 Nb, edges with 1 to 4 Ba and 0 to 2 Fe, and corners with 2 to 10 Ba, 0 to 3 Fe and 0 to 3 Nb. Through its 4 O, Fe shares edges with 4 Ba, and corners with 7 Ba and 1 Nb. Through its 6 O, Nb shares faces with 8 Ba, and corners with 3 Ba, 1 Fe and 2 Nb (Nb–O–Nb 176°).", "The magnetic order is undecided, since the lowest states are too close to rank with confidence.", "The gap depends on the order: in r²SCAN+U and on the same k-points, another state, with opposed spins and no net moment, has a gap that is 0.11 eV wider.", "Occupations of the d shells' natural orbitals, out of 1 for each spin, with U = 2.5 eV on Fe: Fe, majority 1.00 × 2, 0.99 × 3 and minority 0.25, 0.23, 0.20, 0.15, 0.13.", "The band gap runs from the top of the valence bands at a point near k = (0.17, 0.47, −0.17) in the majority spin to the bottom of the conduction bands at a point near k = (0.3, 0, −0.5) in the other. The least direct gap within one spin lies at a point near k = (0.15, 0.02, −0.19). Here k is in the reciprocal axes of the conventional cell."]}, "run_times": {"relaxation_and_ground_state": ["The learned potential PET-OMat, first guess at the structure, which DFT may not use (56 atoms): 15 s on 4 vCPUs (AMD EPYC).", "r²SCAN+U single point, 23 runs: from 15 s (56 atoms, 12 k-points, light settings) to 4.7 min (112 atoms, 24 k-points, spin-polarised) on 16 vCPUs, summing to 20 min.", "r²SCAN+U relaxation (56 atoms, 12 k-points, spin-polarised, 7 steps): 36 s on 16 vCPUs (AMD EPYC).", "r²SCAN+U single point with band energies, 3 runs (56 atoms, 48 k-points, spin-polarised): from 2.9 min (bands at 17 k-points) to 5.0 min (bands at 75 k-points) on 16 vCPUs (AMD EPYC), summing to 12 min.", "Together these used 8.8 vCPU-hours."]}}